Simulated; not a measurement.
{"material": "amorphous Si₀.₇Al₀.₃O₁.₈₅ on monolayer MoS₂", "family": "amorphous insulators on monolayer channels", "design": {"channel": "MoS2", "host": "Si", "guest": "Al", "share": 0.3, "nitrogen": 0}, "what": "one periodic stack of amorphous Si₀.₇Al₀.₃O₁.₈₅ and monolayer MoS₂, with two interfaces", "formula": "Al14Mo12H8O89S24Si32", "method": "A stack is periodic, with one perfect trigonal prismatic sheet of 12 formula units between the two faces of a film of the insulator. The film was melted and quenched alone by the learned potential PET-MAD, with every mass set to 25 u, and four hydrogens on each face, which extra anions balance (two H₂O in an oxide). Restraints kept it within 21 Å, the anions apart, and each hydrogen on an anion near its face. That potential, with D3's dispersion, laid the sheet on the film and set the stack's height. Then r²SCAN+rVV10 relaxed its atoms for up to about eight steps at Γ, and r²SCAN at one other k-point lined up the sheet and the film's middle by the potentials at their atoms. The insulator's edges are medians over 6 cells of the glass alone, which PET-MAD quenched and r²SCAN relaxed. They are from PBE0 with 1/ε∞ of exact exchange, in one snapshot of PET-MAD's zero-point and 300 K vibrations. The sheet is cut from the 2H crystal, as r²SCAN+rVV10 relaxes that. Its edges are the free sheet's in HSE06, each moved as spin–orbit coupling moves r²SCAN's. The code is our DFT code, but for the crystal, the spin–orbit shifts and the glass's ε∞, which are VASP's.", "check_against_measurements": {"summary": "This method failed its check, against 20 barriers for holes by photoemission on MoS₂ and WS₂ of one or more layers. A change of insulator was 1.31 eV off (root mean square), where 0.5 was allowed and predicting no change gives 1.28. The values were 1.0 eV off, and the worst, one each of TiO₂ and ZnO, 2.5 eV. Three changes of channel on silica were 0.95 eV off, against 0.57. Six conduction edges by internal photoemission were from 0.4 eV too low to 1.4 eV too high. These figures are from before hydrogen was tethered to the anions in the melt. The channel's gap, which the barrier for electrons subtracts, is unchecked, as are the density, the permittivity and the bonds.", "properties": {}}, "caveats": ["The barriers rest on the dipoles of the film's faces, which the potential and the assumed amount of hydrogen set, and the standard errors leave that out. The potential feels no long-range field, and nothing keeps a film unpolarised. So a stack's barriers are for the film's middle, between faces whose own can differ by 2 eV. An insulator that is grown on a sheet may meet it quite differently, and its screening of the sheet's gap isn't included.", "A stack has a gap if r²SCAN gives it over 0.3 eV at its one k-point. The others are averaged in, and the mean is unsound if they are the majority.", "By our own rule, a cell is partly crystallised if its cations' strongest Bragg peak is over half a perfect crystal's. Glassy ones have 0.15 to 0.4 of it, and some lie between.", "The hybrid's gaps of these glasses can miss those of real films by about 2 eV either way. Silica's is 9.9 eV against a measured 8.9 (Afanas'ev and Stesmans, 2000).", "The quick quench leaves defects in some films, such as molecules of water, or silicon with under four anions."], "against_photoemission": "This very pair wasn't compared. In the check's SiO₂ on monolayer MoS₂, the insulator's conduction edge over the channel's valence edge is 1.41 eV above one group's measured value. In the check's SiO₂ on multilayer MoS₂, the insulator's conduction edge over the channel's valence edge is 0.97 eV above one group's measured value. This design may miss by another amount.", "this_stack": {"electron_barrier_ev": 3.118, "hole_barrier_ev": 3.731, "r2scan_gap_at_one_k_point_ev": 2.128}, "mean_of_all_stacks": {"electron_barrier_ev": 3.076, "hole_barrier_ev": 3.774, "percent_with_a_gap": 93.75}, "partly_crystallised": false, "strongest_bragg_peak_of_the_cations": 0.227, "closest_pair_across_without_hydrogen": {"atoms": "S–O", "angstrom": 2.9}, "hydrogens_on_no_anion": 0, "oxygens_with_two_or_more_hydrogens": 1, "silicons_with_under_four_anions": 0, "quench_ps": 13.8, "structure_from_learned_potential": {"lattice_angstrom": [[11.0, 0.0, 0.0], [-5.5, 9.526, 0.0], [0.0, 0.0, 27.561]], "sites_fractional": [["Mo", 0.1576, 0.6531, 0.0596], ["S", 0.8236, 0.3193, 0.0032], ["S", 0.824, 0.3193, 0.1161], ["Mo", 0.3254, 0.9868, 0.0596], ["S", 0.9904, 0.6527, 0.0033], ["S", 0.9903, 0.6524, 0.1159], ["Mo", 0.1579, 0.1533, 0.0595], ["S", 0.8237, 0.819, 0.0034], ["S", 0.8248, 0.8206, 0.1163], ["Mo", 0.3263, 0.4872, 0.06], ["S", 0.9902, 0.1524, 0.0032], ["S", 0.9888, 0.1511, 0.1154], ["Mo", 0.4919, 0.8199, 0.0598], ["S", 0.1584, 0.486, 0.0035], ["S", 0.1575, 0.4861, 0.1159], ["Mo", 0.4926, 0.3207, 0.0601], ["S", 0.1578, 0.986, 0.0035], ["S", 0.159, 0.9871, 0.1157], ["Mo", 0.6585, 0.6532, 0.0601], ["S", 0.327, 0.322, 0.004], ["S", 0.3251, 0.3199, 0.116], ["Mo", 0.8231, 0.9852, 0.0594], ["S", 0.4925, 0.6536, 0.0037], ["S", 0.4923, 0.6543, 0.1165], ["Mo", 0.6575, 0.1527, 0.0597], ["S", 0.3252, 0.8198, 0.0034], ["S", 0.3247, 0.8198, 0.116], ["Mo", 0.8238, 0.4858, 0.0598], ["S", 0.4918, 0.1542, 0.0034], ["S", 0.4915, 0.1531, 0.1162], ["Mo", 0.9905, 0.8194, 0.0597], ["S", 0.6582, 0.4869, 0.0036], ["S", 0.6588, 0.4871, 0.1167], ["Mo", 0.9898, 0.3184, 0.0595], ["S", 0.6572, 0.9862, 0.0031], ["S", 0.6578, 0.9866, 0.1161], ["Si", 0.798, 0.0708, 0.4031], ["O", 0.4397, 0.7826, 0.6735], ["Si", 0.062, 0.7712, 0.3382], ["O", 0.9196, 0.3107, 0.8471], ["O", 0.5052, 0.6425, 0.6128], ["Al", 0.1269, 0.41, 0.6527], ["Al", 0.5319, 0.0736, 0.3806], ["Si", 0.9773, 0.5287, 0.6557], ["O", 0.6419, 0.5367, 0.2916], ["O", 0.8755, 0.6945, 0.2435], ["O", 0.9581, 0.0581, 0.6162], ["Si", 0.3696, 0.0532, 0.483], ["O", 0.1711, 0.7199, 0.314], ["O", 0.1044, 0.4249, 0.4975], ["O", 0.1378, 0.5809, 0.6758], ["O", 0.3957, 0.3457, 0.3234], ["O", 0.9911, 0.6239, 0.6102], ["O", 0.259, 0.1264, 0.8316], ["O", 0.65, 0.0545, 0.4166], ["O", 0.0228, 0.9268, 0.7943], ["Si", 0.7578, 0.5723, 0.702], ["O", 0.2623, 0.006, 0.7507], ["Si", 0.4963, 0.2077, 0.6256], ["Si", 0.2704, 0.4743, 0.4934], ["O", 0.3886, 0.9232, 0.505], ["Si", 0.9336, 0.2423, 0.7294], ["O", 0.1813, 0.1734, 0.9164], ["O", 0.0333, 0.978, 0.217], ["O", 0.5391, 0.2743, 0.2625], ["O", 0.0093, 0.5773, 0.8229], ["O", 0.3168, 0.5062, 0.4364], ["O", 0.9127, 0.9617, 0.71], ["O", 0.3783, 0.3985, 0.8679], ["Al", 0.2121, 0.9999, 0.4129], ["Si", 0.271, 0.5983, 0.4032], ["Al", 0.8922, 0.9067, 0.8453], ["O", 0.7962, 0.0424, 0.3436], ["O", 0.6597, 0.2743, 0.6291], ["O", 0.6293, 0.4989, 0.5302], ["Al", 0.2823, 0.7422, 0.6993], ["O", 0.4198, 0.4191, 0.2312], ["O", 0.7973, 0.1684, 0.6955], ["O", 0.3623, 0.7498, 0.2623], ["O", 0.6883, 0.562, 0.6498], ["O", 0.8608, 0.507, 0.6945], ["O", 0.1553, 0.1584, 0.2888], ["Si", 0.6662, 0.2699, 0.2917], ["Si", 0.9024, 0.4175, 0.8086], ["O", 0.4019, 0.0594, 0.4226], ["Si", 0.5031, 0.5358, 0.73], ["O", 0.2651, 0.7308, 0.7593], ["O", 0.1577, 0.0565, 0.6697], ["O", 0.927, 0.1466, 0.776], ["Al", 0.7813, 0.2207, 0.6374], ["O", 0.3249, 0.7774, 0.5913], ["O", 0.9292, 0.2335, 0.4096], ["Al", 0.014, 0.5163, 0.499], ["O", 0.6999, 0.8884, 0.634], ["O", 0.931, 0.8345, 0.8934], ["Al", 0.1837, 0.6991, 0.8133], ["O", 0.1722, 0.3327, 0.3579], ["Al", 0.467, 0.3496, 0.5317], ["O", 0.8029, 0.4298, 0.2777], ["O", 0.854, 0.5026, 0.4939], ["O", 0.1014, 0.503, 0.3907], ["O", 0.41, 0.4444, 0.6845], ["O", 0.426, 0.1686, 0.6797], ["O", 0.8683, 0.7166, 0.7302], ["Si", 0.9907, 0.7633, 0.5927], ["O", 0.9505, 0.3831, 0.7565], ["Si", 0.5677, 0.7614, 0.6595], ["O", 0.7137, 0.1615, 0.2711], ["O", 0.1529, 0.8815, 0.5817], ["Si", 0.2964, 0.7568, 0.4944], ["Si", 0.0345, 0.3422, 0.37], ["Si", 0.0572, 0.1238, 0.2422], ["O", 0.267, 0.605, 0.8479], ["O", 0.1359, 0.6876, 0.5099], ["O", 0.8322, 0.9695, 0.4345], ["Si", 0.353, 0.78, 0.3195], ["Al", 0.1907, 0.6987, 0.2474], ["Si", 0.7834, 0.5979, 0.5089], ["O", 0.2059, 0.8606, 0.8337], ["O", 0.7776, 0.7024, 0.4685], ["O", 0.9256, 0.0701, 0.8646], ["Al", 0.3172, 0.4798, 0.8272], ["O", 0.0778, 0.2917, 0.6991], ["Si", 0.9909, 0.9779, 0.6585], ["O", 0.071, 0.5091, 0.2372], ["Si", 0.9707, 0.2032, 0.8308], ["O", 0.4592, 0.3238, 0.5991], ["O", 0.1323, 0.2671, 0.2092], ["Si", 0.2344, 0.237, 0.3382], ["O", 0.7398, 0.3753, 0.8115], ["O", 0.3514, 0.6447, 0.5187], ["Si", 0.2483, 0.2414, 0.8646], ["O", 0.7707, 0.121, 0.5876], ["O", 0.6227, 0.2316, 0.3473], ["O", 0.2149, 0.127, 0.3779], ["O", 0.0724, 0.8838, 0.2982], ["O", 0.4176, 0.0584, 0.5969], ["O", 0.1497, 0.2971, 0.8326], ["O", 0.4095, 0.528, 0.775], ["O", 0.4354, 0.9343, 0.3396], ["Si", 0.881, 0.8545, 0.7546], ["Si", 0.8009, 0.9947, 0.591], ["Si", 0.0288, 0.8414, 0.2416], ["O", 0.7876, 0.9182, 0.54], ["O", 0.4606, 0.2012, 0.5084], ["Si", 0.8043, 0.5783, 0.287], ["Si", 0.8377, 0.1474, 0.2978], ["Al", 0.5131, 0.4864, 0.632], ["O", 0.6268, 0.4944, 0.7411], ["O", 0.3022, 0.7329, 0.4363], ["O", 0.9424, 0.8223, 0.6377], ["O", 0.9033, 0.0974, 0.2552], ["Si", 0.2778, 0.0358, 0.6941], ["O", 0.9502, 0.3066, 0.318], ["O", 0.7727, 0.8308, 0.7974], ["Al", 0.8041, 0.8648, 0.4833], ["Si", 0.1921, 0.9765, 0.8041], ["O", 0.1354, 0.798, 0.2172], ["Al", 0.3512, 0.6347, 0.586], ["O", 0.2053, 0.0045, 0.476], ["O", 0.9017, 0.6415, 0.3351], ["O", 0.3583, 0.662, 0.3535], ["O", 0.8865, 0.7188, 0.5482], ["O", 0.9513, 0.3799, 0.6335], ["O", 0.6004, 0.6991, 0.7081], ["O", 0.336, 0.3907, 0.518], ["O", 0.2671, 0.889, 0.6679], ["Si", 0.295, 0.8995, 0.6051], ["Si", 0.4975, 0.3926, 0.2775], ["O", 0.232, 0.4692, 0.6035], ["O", 0.1132, 0.8325, 0.3901], ["H", 0.0961, 0.4371, 0.2299], ["H", 0.4768, 0.4588, 0.2027], ["H", 0.9781, 0.4634, 0.2536], ["H", 0.2345, 0.3185, 0.213], ["H", 0.1075, 0.076, 0.9165], ["H", 0.9497, 0.7589, 0.8886], ["H", 0.2302, 0.5836, 0.8806], ["H", 0.7004, 0.4197, 0.7918]]}, "structure_after_r2scan": {"lattice_angstrom": [[11.0, 0.0, 0.0], [-5.5, 9.526, 0.0], [0.0, 0.0, 27.561]], "sites_fractional": [["Mo", 0.1505, 0.6264, 0.0637], ["S", 0.817, 0.2924, 0.0073], ["S", 0.818, 0.2929, 0.1208], ["Mo", 0.3176, 0.9598, 0.064], ["S", 0.9837, 0.6261, 0.007], ["S", 0.9836, 0.626, 0.1203], ["Mo", 0.1511, 0.1267, 0.0637], ["S", 0.8164, 0.7917, 0.0073], ["S", 0.8183, 0.7933, 0.1208], ["Mo", 0.3181, 0.4599, 0.0647], ["S", 0.9833, 0.1256, 0.007], ["S", 0.9824, 0.1248, 0.1197], ["Mo", 0.484, 0.7928, 0.0646], ["S", 0.1518, 0.4595, 0.0073], ["S", 0.1502, 0.4602, 0.1204], ["Mo", 0.485, 0.293, 0.0647], ["S", 0.1512, 0.9599, 0.007], ["S", 0.1514, 0.9606, 0.1199], ["Mo", 0.6512, 0.626, 0.0645], ["S", 0.3203, 0.2952, 0.0083], ["S", 0.3175, 0.292, 0.1209], ["Mo", 0.8166, 0.9586, 0.0637], ["S", 0.4845, 0.6263, 0.008], ["S", 0.4847, 0.6263, 0.1214], ["Mo", 0.6509, 0.1259, 0.0642], ["S", 0.3181, 0.793, 0.0075], ["S", 0.3163, 0.7924, 0.1209], ["Mo", 0.8175, 0.4593, 0.064], ["S", 0.4846, 0.1269, 0.0076], ["S", 0.4842, 0.1254, 0.1211], ["Mo", 0.9842, 0.7931, 0.0637], ["S", 0.6506, 0.4595, 0.0077], ["S", 0.6518, 0.4596, 0.1213], ["Mo", 0.9838, 0.2927, 0.0638], ["S", 0.6497, 0.9588, 0.0074], ["S", 0.6512, 0.9595, 0.121], ["Si", 0.7894, 0.0793, 0.4035], ["O", 0.4468, 0.7878, 0.6711], ["Si", 0.0556, 0.7763, 0.3398], ["O", 0.927, 0.3141, 0.8442], ["O", 0.5142, 0.6493, 0.6107], ["Al", 0.1352, 0.4165, 0.6493], ["Al", 0.524, 0.0769, 0.3794], ["Si", 0.9854, 0.5351, 0.6526], ["O", 0.6311, 0.5433, 0.2985], ["O", 0.8597, 0.7045, 0.2477], ["O", 0.9659, 0.0668, 0.6138], ["Si", 0.3717, 0.06, 0.4817], ["O", 0.1627, 0.725, 0.3137], ["O", 0.1136, 0.4337, 0.4952], ["O", 0.1465, 0.5878, 0.6724], ["O", 0.3861, 0.344, 0.3301], ["O", 0.9978, 0.63, 0.6073], ["O", 0.2641, 0.1296, 0.8305], ["O", 0.6396, 0.0583, 0.417], ["O", 0.0295, 0.9302, 0.7923], ["Si", 0.7679, 0.579, 0.6995], ["O", 0.2681, 0.0128, 0.7482], ["Si", 0.5048, 0.2154, 0.6235], ["Si", 0.2794, 0.4833, 0.4908], ["O", 0.3956, 0.9321, 0.5025], ["Si", 0.945, 0.2494, 0.7267], ["O", 0.1876, 0.1813, 0.9155], ["O", 0.022, 0.9851, 0.22], ["O", 0.5265, 0.2848, 0.2646], ["O", 0.0176, 0.5818, 0.8207], ["O", 0.3228, 0.5146, 0.4334], ["O", 0.9235, 0.9685, 0.7071], ["O", 0.3869, 0.402, 0.866], ["Al", 0.2045, 0.004, 0.4146], ["Si", 0.2716, 0.6046, 0.4016], ["Al", 0.8946, 0.9081, 0.8428], ["O", 0.788, 0.0548, 0.3438], ["O", 0.6681, 0.2818, 0.6276], ["O", 0.6413, 0.5065, 0.5275], ["Al", 0.2896, 0.7476, 0.697], ["O", 0.4062, 0.4364, 0.2401], ["O", 0.808, 0.1751, 0.693], ["O", 0.351, 0.7551, 0.2602], ["O", 0.6978, 0.5687, 0.6474], ["O", 0.8701, 0.5127, 0.692], ["O", 0.1507, 0.1664, 0.2901], ["Si", 0.6558, 0.279, 0.2919], ["Si", 0.9121, 0.4223, 0.8059], ["O", 0.3944, 0.0657, 0.4207], ["Si", 0.5128, 0.542, 0.7283], ["O", 0.2709, 0.7342, 0.7567], ["O", 0.1668, 0.0627, 0.6659], ["O", 0.9388, 0.1533, 0.773], ["Al", 0.7895, 0.2278, 0.6354], ["O", 0.3355, 0.7864, 0.5883], ["O", 0.9178, 0.2431, 0.4111], ["Al", 0.0227, 0.5249, 0.4927], ["O", 0.7088, 0.8947, 0.6328], ["O", 0.9201, 0.8281, 0.8912], ["Al", 0.1923, 0.7039, 0.8113], ["O", 0.159, 0.3368, 0.3588], ["Al", 0.4778, 0.359, 0.5292], ["O", 0.791, 0.439, 0.2783], ["O", 0.864, 0.5139, 0.4873], ["O", 0.0984, 0.5121, 0.3936], ["O", 0.4204, 0.451, 0.6825], ["O", 0.4343, 0.1759, 0.6776], ["O", 0.8793, 0.7238, 0.7272], ["Si", 0.9999, 0.7702, 0.5891], ["O", 0.9628, 0.3903, 0.7539], ["Si", 0.5757, 0.7674, 0.6576], ["O", 0.7059, 0.1732, 0.2705], ["O", 0.1627, 0.8883, 0.5792], ["Si", 0.3045, 0.7654, 0.4922], ["Si", 0.0245, 0.3512, 0.3715], ["Si", 0.0509, 0.1335, 0.244], ["O", 0.2736, 0.6079, 0.8454], ["O", 0.1436, 0.6942, 0.5073], ["O", 0.8267, 0.9777, 0.4335], ["Si", 0.3442, 0.7836, 0.3177], ["Al", 0.1791, 0.7037, 0.2462], ["Si", 0.7933, 0.6072, 0.5045], ["O", 0.2151, 0.8658, 0.831], ["O", 0.7826, 0.7121, 0.4653], ["O", 0.9351, 0.074, 0.8617], ["Al", 0.3259, 0.4836, 0.8256], ["O", 0.0882, 0.2988, 0.6958], ["Si", 0.9997, 0.9846, 0.6552], ["O", 0.0605, 0.5142, 0.2365], ["Si", 0.9797, 0.2076, 0.8281], ["O", 0.4691, 0.3319, 0.5968], ["O", 0.1272, 0.2761, 0.2107], ["Si", 0.2212, 0.2389, 0.3413], ["O", 0.7489, 0.3783, 0.8079], ["O", 0.3609, 0.6538, 0.5162], ["Si", 0.2552, 0.2457, 0.8635], ["O", 0.7733, 0.1247, 0.586], ["O", 0.6145, 0.2365, 0.3474], ["O", 0.1906, 0.1254, 0.3814], ["O", 0.0639, 0.8902, 0.3008], ["O", 0.4267, 0.0662, 0.5948], ["O", 0.1581, 0.3025, 0.8309], ["O", 0.4194, 0.5324, 0.7736], ["O", 0.4292, 0.9373, 0.3383], ["Si", 0.8905, 0.8613, 0.7518], ["Si", 0.8075, 0.001, 0.5894], ["Si", 0.0154, 0.848, 0.2445], ["O", 0.7933, 0.9232, 0.5385], ["O", 0.4669, 0.2088, 0.506], ["Si", 0.7932, 0.5862, 0.2906], ["Si", 0.8299, 0.1613, 0.2985], ["Al", 0.5226, 0.4937, 0.63], ["O", 0.6377, 0.502, 0.739], ["O", 0.3106, 0.7422, 0.4341], ["O", 0.9496, 0.8296, 0.6336], ["O", 0.8993, 0.113, 0.257], ["Si", 0.2857, 0.0427, 0.6917], ["O", 0.9396, 0.3201, 0.3199], ["O", 0.7796, 0.838, 0.7934], ["Al", 0.8066, 0.8725, 0.4813], ["Si", 0.1991, 0.9812, 0.8021], ["O", 0.1167, 0.8, 0.2188], ["Al", 0.3606, 0.6429, 0.5837], ["O", 0.2062, 0.0099, 0.4778], ["O", 0.8953, 0.6465, 0.3377], ["O", 0.3494, 0.6627, 0.3502], ["O", 0.8991, 0.7271, 0.5436], ["O", 0.9596, 0.3861, 0.6305], ["O", 0.6084, 0.7053, 0.7062], ["O", 0.3483, 0.4019, 0.5149], ["O", 0.2761, 0.8959, 0.6656], ["Si", 0.3042, 0.907, 0.6031], ["Si", 0.4859, 0.4011, 0.2835], ["O", 0.2414, 0.4768, 0.6005], ["O", 0.1105, 0.836, 0.3918], ["H", 0.0848, 0.4422, 0.228], ["H", 0.4637, 0.5115, 0.218], ["H", 0.9663, 0.4689, 0.2518], ["H", 0.2291, 0.3286, 0.2154], ["H", 0.1057, 0.0886, 0.9159], ["H", 0.9289, 0.746, 0.8878], ["H", 0.2316, 0.5831, 0.8774], ["H", 0.7087, 0.4229, 0.7887]]}, "definitions": "The barrier for holes is the channel's valence edge less the insulator's, and that for electrons is the insulator's conduction edge less the channel's. By our own rule, the glass's valence edge passes over one filled level for every 20 anions, which in oxides usually puts it 0.2 to 0.7 eV under the highest, and with nitrogen can put it further. Its conduction edge passes over up to as many empty levels that are spread over fewer than ten atoms.", "run_times": ["r²SCAN and HSE06 on the channel in our DFT code, 2 runs (3 to 12 atoms): 8 to 30 s each on 16 vCPUs (AMD EPYC, Intel Xeon).", "melt, quench and vibrations of the glass with PET-MAD, 6 runs (114 atoms): 998 to 3,211 s each on 4 vCPUs (AMD EPYC, Intel Xeon).", "r²SCAN relaxation of the glass in our DFT code, 6 runs (114 atoms): 89 to 119 s each on 16 vCPUs (AMD EPYC).", "levels of the glass in our DFT code, once with HSE06 and twice with dielectric-dependent PBE0, 6 runs (114 atoms): 182 to 553 s each on 16 vCPUs (AMD EPYC).", "melt and quench of the film with PET-MAD, 16 runs (143 atoms): 2,276 to 3,042 s each on 4 vCPUs (AMD EPYC).", "relaxation of the sheet on the film with PET-MAD and D3, 16 runs (179 atoms): 385 to 2,686 s each on 4 vCPUs (AMD EPYC).", "r²SCAN+rVV10 relaxation of the stack in our DFT code, 16 runs (179 atoms): 62 to 176 s each on 16 vCPUs (AMD EPYC, Intel Xeon)."]}